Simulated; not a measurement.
{"series": "The ions of M(CO)4(SMe2), in the gas", "what_changes": "the central atom, M", "about": "These values are gathered from the members' own records, and the series may have further members that aren't given here. A pair of members is compared in the methods that have both. The methods disagree on it if two put it in opposite orders, each by more than any stated margin, and it's otherwise too close to tell if one is within that margin. Signs are counted likewise. A percentage is null where the mean size is within the margin. Agreement between methods doesn't show that they're right.", "quantities": [{"quantity": "the vertical ionisation energy, in eV", "methods_and_checks": ["Single points in PySCF, in a triple-zeta basis with diffuse functions (quadruple zeta for CCSD(T)), on ωB97X-D3(BJ) structures, with a shared spin–orbit shift and, unless the value is vertical, zero-point energy. A member may never have been made. The check that follows covers only the members that are marked as within it. On 24 measured vertical ionisation energies of transition metals' compounds (d⁰ and d¹⁰ halides and oxides, metallocenes and two carbonyls), ωB97M-V is off by a mean of 0.22 eV (2.3%), which passes the limit of 5% that was set beforehand, as do its trends."], "members": [{"member": "Cr(CO)4(SMe2)", "note": "The double hybrid lies 0.73 eV outside the other functionals' range for this value. Either side may be wrong, as where one determinant describes a species badly.", "ωB97M-V": 7.07, "PBE0-D3(BJ)": 7.27, "r²SCAN-D4": 7.46, "B2GP-PLYP-D3(BJ)": 8.19}, {"member": "Mo(CO)4(SMe2)", "ωB97M-V": 7.35, "PBE0-D3(BJ)": 7.58, "r²SCAN-D4": 7.66, "B2GP-PLYP-D3(BJ)": 7.74}, {"member": "W(CO)4(SMe2)", "ωB97M-V": 7.24, "PBE0-D3(BJ)": 7.49, "r²SCAN-D4": 7.56, "B2GP-PLYP-D3(BJ)": 7.6}, {"member": "Fe(CO)4(SMe2)", "note": "The double hybrid lies 1.06 eV outside the other functionals' range for this value. Either side may be wrong, as where one determinant describes a species badly.", "ωB97M-V": 7.33, "PBE0-D3(BJ)": 7.48, "r²SCAN-D4": 7.7, "B2GP-PLYP-D3(BJ)": 8.77}, {"member": "Ru(CO)4(SMe2)", "ωB97M-V": 7.63, "PBE0-D3(BJ)": 7.74, "r²SCAN-D4": 7.8, "B2GP-PLYP-D3(BJ)": 7.99}], "agreement": {"margin": 0.05, "all methods": {"on_each_member's_sign": {"agree": 5, "disagree": 0}, "on_each_pair's_order": {"agree": 4, "disagree": 5, "too_close_to_tell": 1}}, "PBE0-D3(BJ) against ωB97M-V": {"on_each_member's_sign": {"agree": 5, "disagree": 0}, "on_each_pair's_order": {"agree": 8, "disagree": 0, "too_close_to_tell": 2}, "mean_difference": 0.188, "mean_absolute_difference_as_percent_of_the_mean_size": 2.6, "mean_absolute_difference_in_changes_between_members_as_percent_of_their_mean_size": 29.3}, "r²SCAN-D4 against ωB97M-V": {"on_each_member's_sign": {"agree": 5, "disagree": 0}, "on_each_pair's_order": {"agree": 9, "disagree": 0, "too_close_to_tell": 1}, "mean_difference": 0.312, "mean_absolute_difference_as_percent_of_the_mean_size": 4.3, "mean_absolute_difference_in_changes_between_members_as_percent_of_their_mean_size": 40.7}, "B2GP-PLYP-D3(BJ) against ωB97M-V": {"on_each_member's_sign": {"agree": 5, "disagree": 0}, "on_each_pair's_order": {"agree": 5, "disagree": 4, "too_close_to_tell": 1}, "mean_difference": 0.734, "mean_absolute_difference_as_percent_of_the_mean_size": 10.0, "mean_absolute_difference_in_changes_between_members_as_percent_of_their_mean_size": 237.4}}}, {"quantity": "the adiabatic ionisation energy, in eV", "methods_and_checks": ["Single points in PySCF, in a triple-zeta basis with diffuse functions (quadruple zeta for CCSD(T)), on ωB97X-D3(BJ) structures, with a shared spin–orbit shift and, unless the value is vertical, zero-point energy. A member may never have been made. Each ion has the lowest form that any start reached. Other isomers weren't searched for, and may lie lower. The check that follows covers only the members that are marked as within it. On 23 measured adiabatic ionisation energies of transition metals' compounds (small oxides, carbonyls, Cp compounds and three monofluorides), ωB97M-V is off by a mean of 0.22 eV (2.9%), which passes the limit of 5% that was set beforehand, as do its trends."], "members": [{"member": "Cr(CO)4(SMe2)", "note": "The methods disagree on the spin of Cr(CO)4(SMe2)⁺: the quartet is lower in ωB97M-V, by up to 0.05 eV. The relaxed Cr(CO)4(SMe2)⁺ is taken as the doublet in every method. ωB97M-V lies 0.37 eV outside the other functionals' range for this value, so the main value is unsure. In smaller compounds of transition metals where it did so, CCSD(T) usually lay towards the others. Its own record has more doubts.", "ωB97M-V": 6.63, "PBE0-D3(BJ)": 7.0, "r²SCAN-D4": 7.3, "B2GP-PLYP-D3(BJ)": 8.06}, {"member": "Mo(CO)4(SMe2)", "note": "ωB97M-V lies 0.31 eV outside the other functionals' range for this value, so the main value is unsure. In smaller compounds of transition metals where it did so, CCSD(T) usually lay towards the others.", "ωB97M-V": 7.0, "PBE0-D3(BJ)": 7.31, "r²SCAN-D4": 7.43, "B2GP-PLYP-D3(BJ)": 7.5}, {"member": "W(CO)4(SMe2)", "ωB97M-V": 6.94, "PBE0-D3(BJ)": 7.24, "r²SCAN-D4": 7.33, "B2GP-PLYP-D3(BJ)": 7.36}, {"member": "Fe(CO)4(SMe2)", "note": "The double hybrid lies 1.15 eV outside the other functionals' range for this value. Either side may be wrong, as where one determinant describes a species badly.", "ωB97M-V": 6.46, "PBE0-D3(BJ)": 6.73, "r²SCAN-D4": 7.13, "B2GP-PLYP-D3(BJ)": 8.28}, {"member": "Ru(CO)4(SMe2)", "ωB97M-V": 6.63, "PBE0-D3(BJ)": 6.79, "r²SCAN-D4": 6.94, "B2GP-PLYP-D3(BJ)": 7.07}], "agreement": {"margin": 0.05, "all methods": {"on_each_member's_sign": {"agree": 5, "disagree": 0}, "on_each_pair's_order": {"agree": 3, "disagree": 6, "too_close_to_tell": 1}}, "PBE0-D3(BJ) against ωB97M-V": {"on_each_member's_sign": {"agree": 5, "disagree": 0}, "on_each_pair's_order": {"agree": 9, "disagree": 0, "too_close_to_tell": 1}, "mean_difference": 0.282, "mean_absolute_difference_as_percent_of_the_mean_size": 4.2, "mean_absolute_difference_in_changes_between_members_as_percent_of_their_mean_size": 33.1}, "r²SCAN-D4 against ωB97M-V": {"on_each_member's_sign": {"agree": 5, "disagree": 0}, "on_each_pair's_order": {"agree": 7, "disagree": 1, "too_close_to_tell": 2}, "mean_difference": 0.494, "mean_absolute_difference_as_percent_of_the_mean_size": 7.3, "mean_absolute_difference_in_changes_between_members_as_percent_of_their_mean_size": 71.9}, "B2GP-PLYP-D3(BJ) against ωB97M-V": {"on_each_member's_sign": {"agree": 5, "disagree": 0}, "on_each_pair's_order": {"agree": 3, "disagree": 6, "too_close_to_tell": 1}, "mean_difference": 0.922, "mean_absolute_difference_as_percent_of_the_mean_size": 13.7, "mean_absolute_difference_in_changes_between_members_as_percent_of_their_mean_size": 272.7}}}, {"quantity": "the adiabatic electron affinity, in eV", "methods_and_checks": ["Single points in PySCF, in a triple-zeta basis with diffuse functions (quadruple zeta for CCSD(T)), on ωB97X-D3(BJ) structures, with a shared spin–orbit shift and, unless the value is vertical, zero-point energy. A member may never have been made. Each ion has the lowest form that any start reached. Other isomers weren't searched for, and may lie lower. The check that follows covers only the members that are marked as within it. On 36 measured adiabatic electron affinities of transition metals' compounds (mostly oxides and carbonyls, with only two halides), ωB97M-V is off by a mean of 0.20 eV (9.8%), which passes the limit of 12% that was set beforehand, as do its trends."], "members": [{"member": "Cr(CO)4(SMe2)", "note": "Cr(CO)4(SMe2)⁻ has 1 stretched or broken C–S bond (3.52 Å) and 1 new Cr–C contact at a bonding distance (2.18 Å). So this value isn't comparable with an intact ion's. That form came from a start with a ligand already split, which anions with most other ligands didn't have. The methods disagree on the form of Cr(CO)4(SMe2)⁻: another is lower in B2GP-PLYP-D3(BJ), by up to 0.40 eV. The double hybrid lies 1.24 eV outside the other functionals' range for this value. Either side may be wrong, as where one determinant describes a species badly. Its own record has more doubts.", "ωB97M-V": 1.78, "PBE0-D3(BJ)": 1.74, "r²SCAN-D4": 1.87}, {"member": "Mo(CO)4(SMe2)", "note": "Mo(CO)4(SMe2)⁻ has 1 stretched or broken C–S bond (3.55 Å) and 1 new Mo–C contact at a bonding distance (2.30 Å). So this value isn't comparable with an intact ion's. That form came from a start with a ligand already split, which anions with most other ligands didn't have.", "ωB97M-V": 1.7, "PBE0-D3(BJ)": 1.62, "r²SCAN-D4": 1.79, "B2GP-PLYP-D3(BJ)": 1.6}, {"member": "W(CO)4(SMe2)", "note": "W(CO)4(SMe2)⁻ has 1 stretched or broken C–S bond (3.53 Å) and 1 new W–C contact at a bonding distance (2.30 Å). So this value isn't comparable with an intact ion's. That form came from a start with a ligand already split, which anions with most other ligands didn't have.", "ωB97M-V": 2.19, "PBE0-D3(BJ)": 2.06, "r²SCAN-D4": 2.2, "B2GP-PLYP-D3(BJ)": 2.04}, {"member": "Fe(CO)4(SMe2)", "note": "Fe(CO)4(SMe2)⁻ has 1 stretched or broken C–S bond (3.26 Å) and 1 new C–C contact at a bonding distance (1.53 Å). So this value isn't comparable with an intact ion's. That form came from a start with a ligand already split, which anions with most other ligands didn't have. The double hybrid lies 1.35 eV outside the other functionals' range for this value. Either side may be wrong, as where one determinant describes a species badly. In the reference determinant of B2GP-PLYP-D3(BJ), Fe(CO)4(SMe2)⁻ is a mixture of spins (⟨S²⟩ is 1.07, against 0.75 for a pure doublet), which makes B2GP-PLYP-D3(BJ) less sure.", "ωB97M-V": 1.36, "PBE0-D3(BJ)": 1.46, "r²SCAN-D4": 1.46, "B2GP-PLYP-D3(BJ)": 0.0}, {"member": "Ru(CO)4(SMe2)", "note": "Ru(CO)4(SMe2)⁻ has 1 stretched or broken C–S bond (3.35 Å) and 1 new C–C contact at a bonding distance (1.53 Å). So this value isn't comparable with an intact ion's. That form came from a start with a ligand already split, which anions with most other ligands didn't have.", "ωB97M-V": 1.22, "PBE0-D3(BJ)": 1.37, "r²SCAN-D4": 1.48, "B2GP-PLYP-D3(BJ)": 1.09}]}, {"quantity": "the peak of the total cross section for ionisation by electrons, in Å²", "methods_and_checks": ["The binary-encounter-Bethe (BEB) model, on PySCF's Hartree–Fock orbitals with its threshold moved to DFT's ionisation energy, or on G₀W₀'s levels from ωB97X-D3(BJ). Both have core potentials beyond Ne. On 1 measured peak cross section of a transition metal's compound, BEB on Hartree–Fock's levels is off by 0.30 Å² (2.0%), but that is too few to judge."], "members": [{"member": "Cr(CO)4(SMe2)", "BEB on Hartree–Fock's levels": 23.3, "BEB on G₀W₀'s levels": 27.0}, {"member": "Mo(CO)4(SMe2)", "BEB on Hartree–Fock's levels": 24.8, "BEB on G₀W₀'s levels": 29.1}, {"member": "W(CO)4(SMe2)", "BEB on Hartree–Fock's levels": 25.0, "BEB on G₀W₀'s levels": 29.3}, {"member": "Fe(CO)4(SMe2)", "BEB on Hartree–Fock's levels": 21.4, "BEB on G₀W₀'s levels": 25.9}, {"member": "Ru(CO)4(SMe2)", "BEB on Hartree–Fock's levels": 23.8, "BEB on G₀W₀'s levels": 28.3}], "agreement": {"BEB on G₀W₀'s levels against BEB on Hartree–Fock's levels": {"on_each_member's_sign": {"agree": 5, "disagree": 0}, "on_each_pair's_order": {"agree": 10, "disagree": 0}, "mean_difference": 4.26, "mean_absolute_difference_as_percent_of_the_mean_size": 18.0, "mean_absolute_difference_in_changes_between_members_as_percent_of_their_mean_size": 20.7}}}, {"quantity": "the mean static electronic polarisability, in Å³", "methods_and_checks": ["ωB97M-V without its VV10 term, in PySCF, with all electrons in x2c-TZVPPall and diffuse functions. The polarisability is the electronic part alone, from the dipole in small static fields. The check that follows covers only the members that are marked as within it. On 16 measured polarisabilities (of hydrides, halides, three metallocenes and OsO4), ωB97M-V is off by a mean of 0.31 Å³ (3.6%), which passes the limit of 6% that was set beforehand, as do its trends."], "members": [{"member": "Cr(CO)4(SMe2)", "ωB97M-V": 21.5}, {"member": "Mo(CO)4(SMe2)", "ωB97M-V": 23.3}, {"member": "W(CO)4(SMe2)", "ωB97M-V": 24.2}, {"member": "Fe(CO)4(SMe2)", "ωB97M-V": 20.2}, {"member": "Ru(CO)4(SMe2)", "ωB97M-V": 21.5}]}]}